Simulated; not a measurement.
{"material": "amorphous Al₀.₉Zn₀.₁O₁.₂₄N₀.₁₄ on 4H-SiC", "family": "amorphous insulators on GaN and silicon carbide", "design": {"channel": "4H-SiC", "host": "Al", "guest": "Zn", "share": 0.1, "nitrogen": 0.1}, "what": "one periodic stack of amorphous Al₀.₉Zn₀.₁O₁.₂₄N₀.₁₄ and 4H-SiC(0001), with two interfaces", "formula": "Al44Zn5C120H24N8O71Si120", "method": "Quenched from the melt with the learned potential PET-MAD, and partly relaxed in r²SCAN with the channel's inner planes held. The barriers use this stack's line-up, HSE06 edges for the channel, and dielectric-dependent PBE0 edges for the vibrating glass. The channel is two mirrored halves, whose backs are capped with hydrogen and face each other across a gap.", "check_against_measurements": {"summary": "Barriers for holes were compared with 18 photoemission values from three groups, mostly of simple oxides on GaN. A change of insulator within one group's values was 0.63 eV off, against 1.03 eV for predicting no change, but among the metal oxides alone it was hardly better than predicting no change. Barriers for electrons failed the same check (1.6 eV off, no better than no change), and oxynitrides, the interface's own dipole and the other properties are unchecked.", "properties": {"barrier for holes": {"bar": "missed, with an error in a change of 0.63 eV, where 0.5 was allowed and predicting no change gives 1.03", "least_change_taken_as_resolved": "0.65 eV"}}, "failed": {"barrier for electrons": "an error in a change of 1.63 eV, against a bar of 0.50 and 1.60 for predicting no change"}}, "known_limit": "Against 12 measured cases on GaN and SiC, ten of this method's conduction edges were within about 0.8 eV, as often high as low. MgO's was about 3 eV too low, and that of an oxide of Al and Ti 1.5 eV too high. So a change in the barrier for electrons between insulators was no better than predicting none.", "caveats": ["By our own rule, a cell is partly crystallised if its cations' strongest Bragg peak is over half a perfect crystal's. Glassy ones have 0.15 to 0.4 of it, and some lie between.", "The hybrid's gaps of these glasses can miss those of real films by about 2 eV either way. Silica's is 9.9 eV against a measured 8.9 (Afanas'ev and Stesmans, 2000), and MgO's barriers on GaN are 2.3 eV for holes and 0.1 for electrons, against a measured 1.2 and 2.8 (Supardan and colleagues, 2019)."], "against_photoemission": "This very pair wasn't compared. In the check's Al₂O₃ on 4H-SiC, the insulator's conduction edge over the channel's valence edge is 0.82 eV below one group's measured value, and the barrier for holes is 0.71 eV above one group's measured value. Nitrogen moves the valence edge, and this design may miss by another amount.", "quench_ps": 13.8, "partly_crystallised": false, "strongest_bragg_peak_of_the_cations": 0.343, "barriers_ev": {"electrons": 0.928, "holes": 1.954}, "r2scan_gap_at_one_k_point_ev": 1.767, "largest_force_left_ev_angstrom": 0.059, "structure_from_learned_potential": {"lattice_angstrom": [[9.228, 5.328, 0.0], [-9.228, 5.328, 0.0], [0.0, 0.0, 44.732]], "sites_fractional": [["Si", 0.9982, 0.5015, 0.6135], ["Si", 0.1691, 0.8423, 0.6143], ["Si", 0.9993, 0.0027, 0.6128], ["Si", 0.1634, 0.3326, 0.61], ["Si", 0.3336, 0.6705, 0.6123], ["Si", 0.333, 0.1687, 0.6125], ["Si", 0.4965, 0.4999, 0.6117], ["Si", 0.6635, 0.8291, 0.6128], ["Si", 0.495, 0.0013, 0.6153], ["Si", 0.6649, 0.337, 0.6133], ["Si", 0.833, 0.664, 0.6121], ["Si", 0.8298, 0.1669, 0.6114], ["C", 0.1662, 0.6703, 0.6001], ["C", 0.334, 0.0029, 0.5983], ["C", 0.1651, 0.167, 0.5979], ["C", 0.3304, 0.5015, 0.5982], ["C", 0.4999, 0.8361, 0.5994], ["C", 0.499, 0.3356, 0.5984], ["C", 0.666, 0.6648, 0.5984], ["C", 0.8303, 0.9987, 0.5988], ["C", 0.663, 0.1676, 0.5999], ["C", 0.833, 0.4998, 0.5982], ["C", 0.9983, 0.8346, 0.5996], ["C", 0.9976, 0.3344, 0.5982], ["Si", 0.1666, 0.6677, 0.557], ["Si", 0.3337, 0.0003, 0.5566], ["Si", 0.1664, 0.1662, 0.556], ["Si", 0.3329, 0.5004, 0.5559], ["Si", 0.4999, 0.8344, 0.5567], ["Si", 0.5001, 0.3336, 0.5563], ["Si", 0.6668, 0.6663, 0.5562], ["Si", 0.8326, 0.9994, 0.5564], ["Si", 0.6652, 0.1665, 0.5569], ["Si", 0.8332, 0.4998, 0.5563], ["Si", 0.9999, 0.8337, 0.5568], ["Si", 0.9994, 0.3337, 0.556], ["C", 0.1667, 0.5, 0.5424], ["C", 0.3333, 0.8333, 0.5424], ["C", 0.1667, 1.0, 0.5424], ["C", 0.3333, 0.3333, 0.5424], ["C", 0.5, 0.6667, 0.5424], ["C", 0.5, 0.1667, 0.5424], ["C", 0.6667, 0.5, 0.5424], ["C", 0.8333, 0.8333, 0.5424], ["C", 0.6667, 1.0, 0.5424], ["C", 0.8333, 0.3333, 0.5424], ["C", 0.0, 0.6667, 0.5424], ["C", 0.0, 0.1667, 0.5424], ["Si", 0.1667, 0.5, 0.5001], ["Si", 0.3333, 0.8333, 0.5001], ["Si", 0.1667, 1.0, 0.5001], ["Si", 0.3333, 0.3333, 0.5001], ["Si", 0.5, 0.6667, 0.5001], ["Si", 0.5, 0.1667, 0.5001], ["Si", 0.6667, 0.5, 0.5001], ["Si", 0.8333, 0.8333, 0.5001], ["Si", 0.6667, 1.0, 0.5001], ["Si", 0.8333, 0.3333, 0.5001], ["Si", 0.0, 0.6667, 0.5001], ["Si", 0.0, 0.1667, 0.5001], ["C", 0.1667, 0.6667, 0.486], ["C", 0.3333, 0.0, 0.486], ["C", 0.1667, 0.1667, 0.486], ["C", 0.3333, 0.5, 0.486], ["C", 0.5, 0.8333, 0.486], ["C", 0.5, 0.3333, 0.486], ["C", 0.6667, 0.6667, 0.486], ["C", 0.8333, 0.0, 0.486], ["C", 0.6667, 0.1667, 0.486], ["C", 0.8333, 0.5, 0.486], ["C", 0.0, 0.8333, 0.486], ["C", 0.0, 0.3333, 0.486], ["Si", 0.1667, 0.6667, 0.4438], ["Si", 0.3333, 0.0, 0.4438], ["Si", 0.1667, 0.1667, 0.4438], ["Si", 0.3333, 0.5, 0.4438], ["Si", 0.5, 0.8333, 0.4438], ["Si", 0.5, 0.3333, 0.4438], ["Si", 0.6667, 0.6667, 0.4438], ["Si", 0.8333, 0.0, 0.4438], ["Si", 0.6667, 0.1667, 0.4438], ["Si", 0.8333, 0.5, 0.4438], ["Si", 0.0, 0.8333, 0.4438], ["Si", 0.0, 0.3333, 0.4438], ["C", 1.0, 0.5, 0.4298], ["C", 0.1667, 0.8333, 0.4298], ["C", 0.0, 0.0, 0.4298], ["C", 0.1667, 0.3333, 0.4298], ["C", 0.3333, 0.6667, 0.4298], ["C", 0.3333, 0.1667, 0.4298], ["C", 0.5, 0.5, 0.4298], ["C", 0.6667, 0.8333, 0.4298], ["C", 0.5, 1.0, 0.4298], ["C", 0.6667, 0.3333, 0.4298], ["C", 0.8333, 0.6667, 0.4298], ["C", 0.8333, 0.1667, 0.4298], ["Si", 1.0, 0.5, 0.3875], ["Si", 0.1667, 0.8333, 0.3875], ["Si", 0.0, 0.0, 0.3875], ["Si", 0.1667, 0.3333, 0.3875], ["Si", 0.3333, 0.6667, 0.3875], ["Si", 0.3333, 0.1667, 0.3875], ["Si", 0.5, 0.5, 0.3875], ["Si", 0.6667, 0.8333, 0.3875], ["Si", 0.5, 1.0, 0.3875], ["Si", 0.6667, 0.3333, 0.3875], ["Si", 0.8333, 0.6667, 0.3875], ["Si", 0.8333, 0.1667, 0.3875], ["C", 0.1667, 0.6667, 0.3734], ["C", 0.3333, 0.0, 0.3734], ["C", 0.1667, 0.1667, 0.3734], ["C", 0.3333, 0.5, 0.3734], ["C", 0.5, 0.8333, 0.3734], ["C", 0.5, 0.3333, 0.3734], ["C", 0.6667, 0.6667, 0.3734], ["C", 0.8333, 0.0, 0.3734], ["C", 0.6667, 0.1667, 0.3734], ["C", 0.8333, 0.5, 0.3734], ["C", 0.0, 0.8333, 0.3734], ["C", 0.0, 0.3333, 0.3734], ["H", 0.1667, 0.6667, 0.3495], ["H", 0.3333, 0.0, 0.3495], ["H", 0.1667, 0.1667, 0.3495], ["H", 0.3333, 0.5, 0.3495], ["H", 0.5, 0.8333, 0.3495], ["H", 0.5, 0.3333, 0.3495], ["H", 0.6667, 0.6667, 0.3495], ["H", 0.8333, 0.0, 0.3495], ["H", 0.6667, 0.1667, 0.3495], ["H", 0.8333, 0.5, 0.3495], ["H", 0.0, 0.8333, 0.3495], ["H", 0.0, 0.3333, 0.3495], ["Si", 0.003, 0.5065, 0.0005], ["Si", 0.1745, 0.8433, 0.0004], ["Si", 0.0025, 0.005, 0.0009], ["Si", 0.1725, 0.3474, 0.0002], ["Si", 0.3399, 0.6741, 0.0015], ["Si", 0.3388, 0.1714, 0.9999], ["Si", 0.5053, 0.5023, 0.0025], ["Si", 0.6704, 0.843, 0.9991], ["Si", 0.5064, 0.0098, 0.0001], ["Si", 0.6706, 0.3386, 0.9994], ["Si", 0.8454, 0.6729, 0.9953], ["Si", 0.844, 0.1747, 0.0013], ["C", 0.1717, 0.6732, 0.0136], ["C", 0.3402, 0.0073, 0.0147], ["C", 0.171, 0.1751, 0.0124], ["C", 0.3392, 0.5074, 0.0152], ["C", 0.505, 0.8414, 0.0139], ["C", 0.5036, 0.3356, 0.0151], ["C", 0.6745, 0.6749, 0.0114], ["C", 0.8361, 0.0045, 0.0144], ["C", 0.6742, 0.1726, 0.0135], ["C", 0.8363, 0.5061, 0.0135], ["C", 0.0048, 0.8388, 0.0135], ["C", 0.0055, 0.3408, 0.015], ["Si", 0.1672, 0.6677, 0.0562], ["Si", 0.3346, 0.0014, 0.0566], ["Si", 0.1676, 0.1682, 0.0558], ["Si", 0.3338, 0.5008, 0.057], ["Si", 0.501, 0.8348, 0.0565], ["Si", 0.5006, 0.3333, 0.0567], ["Si", 0.6692, 0.6687, 0.0553], ["Si", 0.8332, 0.0001, 0.0566], ["Si", 0.6679, 0.1679, 0.0561], ["Si", 0.8335, 0.5016, 0.0557], ["Si", 0.0002, 0.8334, 0.0558], ["Si", 0.0007, 0.3344, 0.0568], ["C", 0.1667, 0.5, 0.0702], ["C", 0.3333, 0.8333, 0.0702], ["C", 0.1667, 1.0, 0.0702], ["C", 0.3333, 0.3333, 0.0702], ["C", 0.5, 0.6667, 0.0702], ["C", 0.5, 0.1667, 0.0702], ["C", 0.6667, 0.5, 0.0702], ["C", 0.8333, 0.8333, 0.0702], ["C", 0.6667, 1.0, 0.0702], ["C", 0.8333, 0.3333, 0.0702], ["C", 0.0, 0.6667, 0.0702], ["C", 0.0, 0.1667, 0.0702], ["Si", 0.1667, 0.5, 0.1126], ["Si", 0.3333, 0.8333, 0.1126], ["Si", 0.1667, 1.0, 0.1126], ["Si", 0.3333, 0.3333, 0.1126], ["Si", 0.5, 0.6667, 0.1126], ["Si", 0.5, 0.1667, 0.1126], ["Si", 0.6667, 0.5, 0.1126], ["Si", 0.8333, 0.8333, 0.1126], ["Si", 0.6667, 1.0, 0.1126], ["Si", 0.8333, 0.3333, 0.1126], ["Si", 0.0, 0.6667, 0.1126], ["Si", 0.0, 0.1667, 0.1126], ["C", 0.1667, 0.6667, 0.1267], ["C", 0.3333, 0.0, 0.1267], ["C", 0.1667, 0.1667, 0.1267], ["C", 0.3333, 0.5, 0.1267], ["C", 0.5, 0.8333, 0.1267], ["C", 0.5, 0.3333, 0.1267], ["C", 0.6667, 0.6667, 0.1267], ["C", 0.8333, 0.0, 0.1267], ["C", 0.6667, 0.1667, 0.1267], ["C", 0.8333, 0.5, 0.1267], ["C", 0.0, 0.8333, 0.1267], ["C", 0.0, 0.3333, 0.1267], ["Si", 0.1667, 0.6667, 0.1689], ["Si", 0.3333, 0.0, 0.1689], ["Si", 0.1667, 0.1667, 0.1689], ["Si", 0.3333, 0.5, 0.1689], ["Si", 0.5, 0.8333, 0.1689], ["Si", 0.5, 0.3333, 0.1689], ["Si", 0.6667, 0.6667, 0.1689], ["Si", 0.8333, 0.0, 0.1689], ["Si", 0.6667, 0.1667, 0.1689], ["Si", 0.8333, 0.5, 0.1689], ["Si", 0.0, 0.8333, 0.1689], ["Si", 0.0, 0.3333, 0.1689], ["C", 1.0, 0.5, 0.1828], ["C", 0.1667, 0.8333, 0.1828], ["C", 0.0, 0.0, 0.1828], ["C", 0.1667, 0.3333, 0.1828], ["C", 0.3333, 0.6667, 0.1828], ["C", 0.3333, 0.1667, 0.1828], ["C", 0.5, 0.5, 0.1828], ["C", 0.6667, 0.8333, 0.1828], ["C", 0.5, 1.0, 0.1828], ["C", 0.6667, 0.3333, 0.1828], ["C", 0.8333, 0.6667, 0.1828], ["C", 0.8333, 0.1667, 0.1828], ["Si", 1.0, 0.5, 0.2252], ["Si", 0.1667, 0.8333, 0.2252], ["Si", 0.0, 0.0, 0.2252], ["Si", 0.1667, 0.3333, 0.2252], ["Si", 0.3333, 0.6667, 0.2252], ["Si", 0.3333, 0.1667, 0.2252], ["Si", 0.5, 0.5, 0.2252], ["Si", 0.6667, 0.8333, 0.2252], ["Si", 0.5, 1.0, 0.2252], ["Si", 0.6667, 0.3333, 0.2252], ["Si", 0.8333, 0.6667, 0.2252], ["Si", 0.8333, 0.1667, 0.2252], ["C", 0.1667, 0.6667, 0.2393], ["C", 0.3333, 0.0, 0.2393], ["C", 0.1667, 0.1667, 0.2393], ["C", 0.3333, 0.5, 0.2393], ["C", 0.5, 0.8333, 0.2393], ["C", 0.5, 0.3333, 0.2393], ["C", 0.6667, 0.6667, 0.2393], ["C", 0.8333, 0.0, 0.2393], ["C", 0.6667, 0.1667, 0.2393], ["C", 0.8333, 0.5, 0.2393], ["C", 0.0, 0.8333, 0.2393], ["C", 0.0, 0.3333, 0.2393], ["H", 0.1667, 0.6667, 0.2632], ["H", 0.3333, 0.0, 0.2632], ["H", 0.1667, 0.1667, 0.2632], ["H", 0.3333, 0.5, 0.2632], ["H", 0.5, 0.8333, 0.2632], ["H", 0.5, 0.3333, 0.2632], ["H", 0.6667, 0.6667, 0.2632], ["H", 0.8333, 0.0, 0.2632], ["H", 0.6667, 0.1667, 0.2632], ["H", 0.8333, 0.5, 0.2632], ["H", 0.0, 0.8333, 0.2632], ["H", 0.0, 0.3333, 0.2632], ["O", 0.4857, 0.1772, 0.9169], ["Al", 0.7925, 0.4948, 0.9372], ["O", 0.8461, 0.9916, 0.7497], ["Al", 0.7275, 0.0762, 0.8377], ["Al", 0.08, 0.3433, 0.8346], ["Al", 0.4903, 0.6952, 0.7758], ["Al", 0.6114, 0.3613, 0.6852], ["O", 0.5302, 0.8758, 0.7687], ["O", 0.2067, 0.976, 0.7022], ["O", 0.8166, 0.8198, 0.6962], ["Al", 0.2874, 0.4264, 0.7353], ["O", 0.2569, 0.9488, 0.8105], ["O", 0.7804, 0.4485, 0.8093], ["O", 0.2061, 0.1759, 0.878], ["O", 0.7655, 0.0683, 0.7994], ["Al", 0.7566, 0.6092, 0.7934], ["Al", 0.4081, 0.3896, 0.8282], ["Al", 0.5491, 0.5608, 0.8951], ["N", 0.432, 0.392, 0.7406], ["O", 0.3497, 0.1683, 0.9629], ["Zn", 0.429, 0.2434, 0.8796], ["N", 0.8712, 0.6774, 0.9571], ["O", 0.35, 0.3832, 0.9202], ["Al", 0.4588, 0.8858, 0.7322], ["O", 0.783, 0.214, 0.7478], ["O", 0.7845, 0.4103, 0.7034], ["O", 0.1613, 0.9455, 0.9171], ["O", 0.8724, 0.1795, 0.964], ["O", 0.3262, 0.0127, 0.8676], ["O", 0.6306, 0.5348, 0.6947], ["Al", 0.494, 0.8169, 0.9392], ["O", 0.0044, 0.0243, 0.6497], ["O", 0.6123, 0.3033, 0.7607], ["Al", 0.4167, 0.9146, 0.8779], ["Al", 0.7264, 0.8666, 0.7224], ["O", 0.1773, 0.3868, 0.9635], ["O", 0.1885, 0.8679, 0.9644], ["O", 0.1958, 0.4521, 0.8643], ["O", 0.9543, 0.7102, 0.8045], ["O", 0.9731, 0.4943, 0.763], ["Al", 0.4394, 0.2253, 0.7396], ["Al", 0.0014, 0.1782, 0.6653], ["Al", 0.6632, 0.1997, 0.9332], ["O", 0.0143, 0.0049, 0.7999], ["Al", 0.3615, 0.5166, 0.946], ["N", 0.658, 0.3353, 0.9615], ["O", 0.7246, 0.7664, 0.8003], ["O", 0.2817, 0.4887, 0.7004], ["Al", 0.8779, 0.2454, 0.8931], ["Al", 0.3418, 0.0483, 0.6731], ["Al", 0.2775, 0.6089, 0.8382], ["O", 0.4569, 0.249, 0.8325], ["O", 0.3208, 0.7933, 0.7048], ["O", 0.6524, 0.8047, 0.6492], ["O", 0.178, 0.8711, 0.6499], ["Zn", 0.6848, 0.0732, 0.6765], ["N", 0.4828, 0.9932, 0.6542], ["N", 0.8385, 0.3605, 0.9171], ["O", 0.6697, 0.3518, 0.6494], ["Al", 0.6264, 0.743, 0.8352], ["Al", 0.1656, 0.8027, 0.7163], ["O", 0.4598, 0.0389, 0.7485], ["O", 0.9458, 0.1646, 0.7007], ["Al", 0.0653, 0.8888, 0.8177], ["O", 0.345, 0.6633, 0.6501], ["O", 0.4063, 0.8888, 0.9165], ["O", 0.5633, 0.4803, 0.804], ["Al", 0.6348, 0.0857, 0.7719], ["O", 0.0226, 0.8871, 0.856], ["Al", 0.4235, 0.0657, 0.8315], ["Al", 0.4919, 0.3344, 0.9418], ["Al", 0.9292, 0.1835, 0.7382], ["Al", 0.9025, 0.5477, 0.6762], ["O", 0.668, 0.8746, 0.9612], ["O", 0.4491, 0.6537, 0.8178], ["O", 0.4292, 0.432, 0.8673], ["O", 0.4838, 0.4789, 0.9663], ["O", 0.8875, 0.9116, 0.9156], ["O", 0.7647, 0.5712, 0.7547], ["Al", 0.32, 0.4893, 0.6645], ["Al", 0.6075, 0.5446, 0.7345], ["O", 0.4748, 0.1997, 0.7], ["Al", 0.4441, 0.823, 0.6747], ["O", 0.5066, 0.0125, 0.9624], ["O", 0.7415, 0.0808, 0.9148], ["O", 0.3358, 0.174, 0.6484], ["O", 0.4847, 0.6617, 0.9186], ["Al", 0.1278, 0.4753, 0.7722], ["O", 0.3143, 0.5797, 0.7612], ["O", 0.8981, 0.2276, 0.853], ["O", 0.2881, 0.1253, 0.7644], ["O", 0.5646, 0.0482, 0.8554], ["O", 0.8269, 0.6526, 0.6499], ["O", 0.483, 0.5073, 0.6484], ["O", 0.1613, 0.3331, 0.648], ["O", 0.0044, 0.6926, 0.6987], ["Al", 0.9968, 0.355, 0.9437], ["O", 0.1889, 0.8033, 0.7546], ["O", 0.9821, 0.996, 0.9642], ["O", 0.0479, 0.2884, 0.9106], ["N", 0.1098, 0.5098, 0.8134], ["O", 0.7279, 0.9204, 0.8491], ["O", 0.9993, 0.4958, 0.9643], ["O", 0.8437, 0.1692, 0.6482], ["Al", 0.2922, 0.968, 0.7709], ["Zn", 0.0182, 0.8827, 0.6805], ["Al", 0.8388, 0.9558, 0.7885], ["Al", 0.161, 0.9975, 0.8803], ["Al", 0.6988, 0.6878, 0.6702], ["Al", 0.2219, 0.3366, 0.8906], ["O", 0.5626, 0.1328, 0.8033], ["Al", 0.966, 0.5496, 0.8008], ["Al", 0.7949, 0.4033, 0.7445], ["O", 0.6316, 0.4788, 0.9161], ["O", 0.3628, 0.6754, 0.9643], ["Zn", 0.1664, 0.1946, 0.7796], ["O", 0.6063, 0.7054, 0.7445], ["O", 0.3339, 0.7617, 0.8576], ["O", 0.6677, 0.673, 0.8667], ["Al", 0.834, 0.01, 0.9403], ["Al", 0.5979, 0.3213, 0.8005], ["N", 0.5978, 0.9104, 0.7041], ["Al", 0.3332, 0.9995, 0.9391], ["Al", 0.9993, 0.8622, 0.9406], ["O", 0.9898, 0.5006, 0.6496], ["N", 0.1043, 0.3069, 0.7554], ["Zn", 0.8428, 0.8625, 0.875], ["O", 0.2221, 0.3158, 0.818]]}, "structure_after_r2scan": {"lattice_angstrom": [[9.228, 5.328, 0.0], [-9.228, 5.328, 0.0], [0.0, 0.0, 44.732]], "sites_fractional": [["Si", 0.9959, 0.4979, 0.6135], ["Si", 0.1673, 0.8385, 0.6139], ["Si", 0.9973, 0.9989, 0.6127], ["Si", 0.1608, 0.3282, 0.6101], ["Si", 0.3312, 0.666, 0.6121], ["Si", 0.3321, 0.1654, 0.6129], ["Si", 0.496, 0.4983, 0.6116], ["Si", 0.6625, 0.8263, 0.6127], ["Si", 0.493, 0.9961, 0.6153], ["Si", 0.6647, 0.3343, 0.6134], ["Si", 0.8305, 0.6609, 0.6118], ["Si", 0.8282, 0.1636, 0.6115], ["C", 0.1645, 0.6669, 0.6], ["C", 0.3327, 0.0001, 0.5982], ["C", 0.1643, 0.1639, 0.5982], ["C", 0.3284, 0.4975, 0.5983], ["C", 0.4981, 0.832, 0.5993], ["C", 0.4981, 0.3332, 0.5989], ["C", 0.6645, 0.6624, 0.598], ["C", 0.8292, 0.9963, 0.5987], ["C", 0.6614, 0.1645, 0.6001], ["C", 0.8314, 0.4971, 0.5981], ["C", 0.9966, 0.8314, 0.5995], ["C", 0.9961, 0.3315, 0.5982], ["Si", 0.1664, 0.6672, 0.5571], ["Si", 0.3337, 1.0, 0.5567], ["Si", 0.1662, 0.1656, 0.5562], ["Si", 0.3324, 0.4996, 0.556], ["Si", 0.4996, 0.8337, 0.5568], ["Si", 0.5, 0.3332, 0.5566], ["Si", 0.6665, 0.6657, 0.5561], ["Si", 0.8324, 0.9988, 0.5565], ["Si", 0.665, 0.1659, 0.5571], ["Si", 0.8329, 0.4993, 0.5563], ["Si", 0.9995, 0.8332, 0.5568], ["Si", 0.9991, 0.3332, 0.5561], ["C", 0.1667, 0.5, 0.5424], ["C", 0.3333, 0.8333, 0.5424], ["C", 0.1667, 1.0, 0.5424], ["C", 0.3333, 0.3333, 0.5424], ["C", 0.5, 0.6667, 0.5424], ["C", 0.5, 0.1667, 0.5424], ["C", 0.6667, 0.5, 0.5424], ["C", 0.8333, 0.8333, 0.5424], ["C", 0.6667, 1.0, 0.5424], ["C", 0.8333, 0.3333, 0.5424], ["C", 0.0, 0.6667, 0.5424], ["C", 0.0, 0.1667, 0.5424], ["Si", 0.1667, 0.5, 0.5001], ["Si", 0.3333, 0.8333, 0.5001], ["Si", 0.1667, 1.0, 0.5001], ["Si", 0.3333, 0.3333, 0.5001], ["Si", 0.5, 0.6667, 0.5001], ["Si", 0.5, 0.1667, 0.5001], ["Si", 0.6667, 0.5, 0.5001], ["Si", 0.8333, 0.8333, 0.5001], ["Si", 0.6667, 1.0, 0.5001], ["Si", 0.8333, 0.3333, 0.5001], ["Si", 0.0, 0.6667, 0.5001], ["Si", 0.0, 0.1667, 0.5001], ["C", 0.1667, 0.6667, 0.486], ["C", 0.3333, 0.0, 0.486], ["C", 0.1667, 0.1667, 0.486], ["C", 0.3333, 0.5, 0.486], ["C", 0.5, 0.8333, 0.486], ["C", 0.5, 0.3333, 0.486], ["C", 0.6667, 0.6667, 0.486], ["C", 0.8333, 0.0, 0.486], ["C", 0.6667, 0.1667, 0.486], ["C", 0.8333, 0.5, 0.486], ["C", 0.0, 0.8333, 0.486], ["C", 0.0, 0.3333, 0.486], ["Si", 0.1667, 0.6667, 0.4438], ["Si", 0.3333, 0.0, 0.4438], ["Si", 0.1667, 0.1667, 0.4438], ["Si", 0.3333, 0.5, 0.4438], ["Si", 0.5, 0.8333, 0.4438], ["Si", 0.5, 0.3333, 0.4438], ["Si", 0.6667, 0.6667, 0.4438], ["Si", 0.8333, 0.0, 0.4438], ["Si", 0.6667, 0.1667, 0.4438], ["Si", 0.8333, 0.5, 0.4438], ["Si", 0.0, 0.8333, 0.4438], ["Si", 0.0, 0.3333, 0.4438], ["C", 1.0, 0.5, 0.4298], ["C", 0.1667, 0.8333, 0.4298], ["C", 0.0, 0.0, 0.4298], ["C", 0.1667, 0.3333, 0.4298], ["C", 0.3333, 0.6667, 0.4298], ["C", 0.3333, 0.1667, 0.4298], ["C", 0.5, 0.5, 0.4298], ["C", 0.6667, 0.8333, 0.4298], ["C", 0.5, 1.0, 0.4298], ["C", 0.6667, 0.3333, 0.4298], ["C", 0.8333, 0.6667, 0.4298], ["C", 0.8333, 0.1667, 0.4298], ["Si", 1.0, 0.5, 0.3875], ["Si", 0.1667, 0.8333, 0.3875], ["Si", 0.0, 0.0, 0.3875], ["Si", 0.1667, 0.3333, 0.3875], ["Si", 0.3333, 0.6667, 0.3875], ["Si", 0.3333, 0.1667, 0.3875], ["Si", 0.5, 0.5, 0.3875], ["Si", 0.6667, 0.8333, 0.3875], ["Si", 0.5, 1.0, 0.3875], ["Si", 0.6667, 0.3333, 0.3875], ["Si", 0.8333, 0.6667, 0.3875], ["Si", 0.8333, 0.1667, 0.3875], ["C", 0.1667, 0.6667, 0.3734], ["C", 0.3333, 0.0, 0.3734], ["C", 0.1667, 0.1667, 0.3734], ["C", 0.3333, 0.5, 0.3734], ["C", 0.5, 0.8333, 0.3734], ["C", 0.5, 0.3333, 0.3734], ["C", 0.6667, 0.6667, 0.3734], ["C", 0.8333, 0.0, 0.3734], ["C", 0.6667, 0.1667, 0.3734], ["C", 0.8333, 0.5, 0.3734], ["C", 0.0, 0.8333, 0.3734], ["C", 0.0, 0.3333, 0.3734], ["H", 0.1667, 0.6667, 0.3495], ["H", 0.3333, 0.0, 0.3495], ["H", 0.1667, 0.1667, 0.3495], ["H", 0.3333, 0.5, 0.3495], ["H", 0.5, 0.8333, 0.3495], ["H", 0.5, 0.3333, 0.3495], ["H", 0.6667, 0.6667, 0.3495], ["H", 0.8333, 0.0, 0.3495], ["H", 0.6667, 0.1667, 0.3495], ["H", 0.8333, 0.5, 0.3495], ["H", 0.0, 0.8333, 0.3495], ["H", 0.0, 0.3333, 0.3495], ["Si", 0.0004, 0.5008, 0.0002], ["Si", 0.1745, 0.838, 0.0006], ["Si", 0.9994, 0.9992, 0.0005], ["Si", 0.1688, 0.3411, 0.0002], ["Si", 0.3372, 0.6682, 0.0012], ["Si", 0.3353, 0.1662, 0.0001], ["Si", 0.5016, 0.4967, 0.0022], ["Si", 0.6665, 0.8368, 0.999], ["Si", 0.5049, 0.0072, 0.9999], ["Si", 0.6676, 0.334, 0.9996], ["Si", 0.8427, 0.6669, 0.9951], ["Si", 0.8404, 0.1688, 0.0015], ["C", 0.1694, 0.6674, 0.0135], ["C", 0.3386, 0.0037, 0.015], ["C", 0.1675, 0.1698, 0.0124], ["C", 0.3365, 0.5023, 0.0151], ["C", 0.502, 0.8373, 0.0135], ["C", 0.501, 0.3316, 0.0152], ["C", 0.6713, 0.6696, 0.0112], ["C", 0.8333, 0.9991, 0.0143], ["C", 0.6725, 0.169, 0.0138], ["C", 0.8345, 0.5016, 0.0135], ["C", 0.0036, 0.8344, 0.0132], ["C", 0.0027, 0.3357, 0.015], ["Si", 0.1669, 0.6666, 0.0561], ["Si", 0.3345, 0.0009, 0.0566], ["Si", 0.1669, 0.1673, 0.0558], ["Si", 0.3333, 0.5, 0.0568], ["Si", 0.5003, 0.8342, 0.0562], ["Si", 0.5001, 0.3325, 0.0567], ["Si", 0.6685, 0.6677, 0.0552], ["Si", 0.8327, 0.9992, 0.0565], ["Si", 0.6677, 0.1672, 0.0562], ["Si", 0.8332, 0.5007, 0.0556], ["Si", 0.9999, 0.8326, 0.0556], ["Si", 0.0003, 0.3337, 0.0567], ["C", 0.1667, 0.5, 0.0702], ["C", 0.3333, 0.8333, 0.0702], ["C", 0.1667, 1.0, 0.0702], ["C", 0.3333, 0.3333, 0.0702], ["C", 0.5, 0.6667, 0.0702], ["C", 0.5, 0.1667, 0.0702], ["C", 0.6667, 0.5, 0.0702], ["C", 0.8333, 0.8333, 0.0702], ["C", 0.6667, 1.0, 0.0702], ["C", 0.8333, 0.3333, 0.0702], ["C", 0.0, 0.6667, 0.0702], ["C", 0.0, 0.1667, 0.0702], ["Si", 0.1667, 0.5, 0.1126], ["Si", 0.3333, 0.8333, 0.1126], ["Si", 0.1667, 1.0, 0.1126], ["Si", 0.3333, 0.3333, 0.1126], ["Si", 0.5, 0.6667, 0.1126], ["Si", 0.5, 0.1667, 0.1126], ["Si", 0.6667, 0.5, 0.1126], ["Si", 0.8333, 0.8333, 0.1126], ["Si", 0.6667, 1.0, 0.1126], ["Si", 0.8333, 0.3333, 0.1126], ["Si", 0.0, 0.6667, 0.1126], ["Si", 0.0, 0.1667, 0.1126], ["C", 0.1667, 0.6667, 0.1267], ["C", 0.3333, 0.0, 0.1267], ["C", 0.1667, 0.1667, 0.1267], ["C", 0.3333, 0.5, 0.1267], ["C", 0.5, 0.8333, 0.1267], ["C", 0.5, 0.3333, 0.1267], ["C", 0.6667, 0.6667, 0.1267], ["C", 0.8333, 0.0, 0.1267], ["C", 0.6667, 0.1667, 0.1267], ["C", 0.8333, 0.5, 0.1267], ["C", 0.0, 0.8333, 0.1267], ["C", 0.0, 0.3333, 0.1267], ["Si", 0.1667, 0.6667, 0.1689], ["Si", 0.3333, 0.0, 0.1689], ["Si", 0.1667, 0.1667, 0.1689], ["Si", 0.3333, 0.5, 0.1689], ["Si", 0.5, 0.8333, 0.1689], ["Si", 0.5, 0.3333, 0.1689], ["Si", 0.6667, 0.6667, 0.1689], ["Si", 0.8333, 0.0, 0.1689], ["Si", 0.6667, 0.1667, 0.1689], ["Si", 0.8333, 0.5, 0.1689], ["Si", 0.0, 0.8333, 0.1689], ["Si", 0.0, 0.3333, 0.1689], ["C", 1.0, 0.5, 0.1828], ["C", 0.1667, 0.8333, 0.1828], ["C", 0.0, 0.0, 0.1828], ["C", 0.1667, 0.3333, 0.1828], ["C", 0.3333, 0.6667, 0.1828], ["C", 0.3333, 0.1667, 0.1828], ["C", 0.5, 0.5, 0.1828], ["C", 0.6667, 0.8333, 0.1828], ["C", 0.5, 1.0, 0.1828], ["C", 0.6667, 0.3333, 0.1828], ["C", 0.8333, 0.6667, 0.1828], ["C", 0.8333, 0.1667, 0.1828], ["Si", 1.0, 0.5, 0.2252], ["Si", 0.1667, 0.8333, 0.2252], ["Si", 0.0, 0.0, 0.2252], ["Si", 0.1667, 0.3333, 0.2252], ["Si", 0.3333, 0.6667, 0.2252], ["Si", 0.3333, 0.1667, 0.2252], ["Si", 0.5, 0.5, 0.2252], ["Si", 0.6667, 0.8333, 0.2252], ["Si", 0.5, 1.0, 0.2252], ["Si", 0.6667, 0.3333, 0.2252], ["Si", 0.8333, 0.6667, 0.2252], ["Si", 0.8333, 0.1667, 0.2252], ["C", 0.1667, 0.6667, 0.2393], ["C", 0.3333, 0.0, 0.2393], ["C", 0.1667, 0.1667, 0.2393], ["C", 0.3333, 0.5, 0.2393], ["C", 0.5, 0.8333, 0.2393], ["C", 0.5, 0.3333, 0.2393], ["C", 0.6667, 0.6667, 0.2393], ["C", 0.8333, 0.0, 0.2393], ["C", 0.6667, 0.1667, 0.2393], ["C", 0.8333, 0.5, 0.2393], ["C", 0.0, 0.8333, 0.2393], ["C", 0.0, 0.3333, 0.2393], ["H", 0.1667, 0.6667, 0.2632], ["H", 0.3333, 0.0, 0.2632], ["H", 0.1667, 0.1667, 0.2632], ["H", 0.3333, 0.5, 0.2632], ["H", 0.5, 0.8333, 0.2632], ["H", 0.5, 0.3333, 0.2632], ["H", 0.6667, 0.6667, 0.2632], ["H", 0.8333, 0.0, 0.2632], ["H", 0.6667, 0.1667, 0.2632], ["H", 0.8333, 0.5, 0.2632], ["H", 0.0, 0.8333, 0.2632], ["H", 0.0, 0.3333, 0.2632], ["O", 0.475, 0.1614, 0.9174], ["Al", 0.7855, 0.4812, 0.9372], ["O", 0.8308, 0.963, 0.7496], ["Al", 0.7126, 0.0486, 0.8378], ["Al", 0.0661, 0.3151, 0.835], ["Al", 0.4745, 0.667, 0.7756], ["Al", 0.5989, 0.3345, 0.6855], ["O", 0.5148, 0.8475, 0.7685], ["O", 0.1892, 0.9572, 0.7018], ["O", 0.7974, 0.7941, 0.6961], ["Al", 0.2749, 0.3996, 0.7351], ["O", 0.2405, 0.9161, 0.8108], ["O", 0.7628, 0.417, 0.8096], ["O", 0.1903, 0.15, 0.8785], ["O", 0.7515, 0.039, 0.7996], ["Al", 0.7393, 0.5781, 0.7937], ["Al", 0.3911, 0.3574, 0.8283], ["Al", 0.5352, 0.535, 0.8945], ["N", 0.4183, 0.3628, 0.7393], ["O", 0.3427, 0.1596, 0.9632], ["Zn", 0.4157, 0.2171, 0.8797], ["N", 0.8668, 0.6668, 0.9568], ["O", 0.3409, 0.3666, 0.92], ["Al", 0.442, 0.8593, 0.7321], ["O", 0.7674, 0.1839, 0.7481], ["O", 0.7723, 0.3834, 0.7037], ["O", 0.1509, 0.9272, 0.918], ["O", 0.8645, 0.169, 0.9642], ["O", 0.3114, 0.9849, 0.8681], ["O", 0.6231, 0.5109, 0.6943], ["Al", 0.4909, 0.7964, 0.9379], ["O", 0.0008, 0.0171, 0.6498], ["O", 0.5968, 0.2726, 0.7609], ["Al", 0.4028, 0.8875, 0.8787], ["Al", 0.7078, 0.8382, 0.7226], ["O", 0.1709, 0.376, 0.9633], ["O", 0.1962, 0.8567, 0.965], ["O", 0.182, 0.4238, 0.8646], ["O", 0.9364, 0.6786, 0.8053], ["O", 0.9562, 0.4627, 0.7636], ["Al", 0.4251, 0.1955, 0.7397], ["Al", 0.9959, 0.1693, 0.6654], ["Al", 0.6521, 0.1825, 0.935], ["O", 0.9982, 0.9724, 0.7997], ["Al", 0.3522, 0.5007, 0.9457], ["N", 0.6518, 0.3269, 0.9618], ["O", 0.7083, 0.7369, 0.8001], ["O", 0.2743, 0.4714, 0.7007], ["Al", 0.8639, 0.2255, 0.8935], ["Al", 0.327, 0.0292, 0.6725], ["Al", 0.2626, 0.5817, 0.8387], ["O", 0.4385, 0.2166, 0.8322], ["O", 0.3064, 0.7781, 0.7039], ["O", 0.6526, 0.8001, 0.6487], ["O", 0.1764, 0.8661, 0.6495], ["Zn", 0.6813, 0.0523, 0.6769], ["N", 0.4786, 0.983, 0.6541], ["N", 0.8289, 0.3434, 0.9176], ["O", 0.6733, 0.3504, 0.6499], ["Al", 0.6115, 0.7157, 0.8349], ["Al", 0.148, 0.7822, 0.7154], ["O", 0.4427, 0.01, 0.7491], ["O", 0.9308, 0.1434, 0.7004], ["Al", 0.0486, 0.8574, 0.8182], ["O", 0.3382, 0.6536, 0.65], ["O", 0.402, 0.873, 0.9175], ["O", 0.5461, 0.4494, 0.8043], ["Al", 0.6195, 0.0569, 0.7721], ["O", 0.0086, 0.8594, 0.8567], ["Al", 0.4074, 0.0345, 0.8317], ["Al", 0.4851, 0.3216, 0.9421], ["Al", 0.9138, 0.1549, 0.7383], ["Al", 0.8818, 0.524, 0.6755], ["O", 0.6617, 0.863, 0.9609], ["O", 0.434, 0.6295, 0.8178], ["O", 0.4172, 0.4038, 0.867], ["O", 0.4765, 0.4676, 0.9661], ["O", 0.8774, 0.8985, 0.9151], ["O", 0.7478, 0.5406, 0.755], ["Al", 0.3147, 0.4815, 0.6647], ["Al", 0.5942, 0.517, 0.734], ["O", 0.4635, 0.1719, 0.7002], ["Al", 0.4335, 0.8127, 0.6744], ["O", 0.51, 0.0191, 0.9625], ["O", 0.7302, 0.0634, 0.9151], ["O", 0.3375, 0.1683, 0.6489], ["O", 0.4757, 0.6421, 0.9175], ["Al", 0.1125, 0.4458, 0.7723], ["O", 0.2988, 0.5506, 0.7614], ["O", 0.8831, 0.2019, 0.8535], ["O", 0.2764, 0.0996, 0.7655], ["O", 0.5486, 0.0178, 0.8555], ["O", 0.8184, 0.645, 0.6492], ["O", 0.4851, 0.5104, 0.6487], ["O", 0.1573, 0.3258, 0.6482], ["O", 0.9877, 0.6717, 0.6975], ["Al", 0.9863, 0.3418, 0.9435], ["O", 0.1683, 0.7771, 0.7538], ["O", 0.9746, 0.9851, 0.9638], ["O", 0.0341, 0.2664, 0.9112], ["N", 0.0946, 0.4806, 0.8137], ["O", 0.7134, 0.8929, 0.849], ["O", 0.9941, 0.4851, 0.9641], ["O", 0.8399, 0.1621, 0.6483], ["Al", 0.2743, 0.9384, 0.771], ["Zn", 0.9981, 0.8627, 0.6805], ["Al", 0.8237, 0.926, 0.7883], ["Al", 0.1471, 0.9722, 0.8807], ["Al", 0.6794, 0.6648, 0.6691], ["Al", 0.2062, 0.3101, 0.8914], ["O", 0.5484, 0.1024, 0.8038], ["Al", 0.9487, 0.518, 0.8014], ["Al", 0.7793, 0.3737, 0.7448], ["O", 0.6232, 0.4622, 0.9161], ["O", 0.3611, 0.664, 0.964], ["Zn", 0.15, 0.1643, 0.7797], ["O", 0.59, 0.676, 0.7444], ["O", 0.318, 0.7303, 0.8596], ["O", 0.6548, 0.6461, 0.8662], ["Al", 0.8273, 0.9995, 0.9401], ["Al", 0.5808, 0.2897, 0.8007], ["N", 0.5824, 0.8861, 0.7043], ["Al", 0.3293, 0.9879, 0.9396], ["Al", 0.9861, 0.8494, 0.9399], ["O", 0.9841, 0.4925, 0.6494], ["N", 0.0906, 0.2787, 0.7551], ["Zn", 0.8271, 0.8362, 0.8752], ["O", 0.2051, 0.2848, 0.8184]]}, "definitions": "The barrier for holes is the channel's valence edge less the insulator's, and that for electrons is the insulator's conduction edge less the channel's. By our own rule, the glass's valence edge passes over one filled level for every 20 anions, which in oxides usually puts it 0.2 to 0.7 eV under the highest, and with nitrogen can put it further. Its conduction edge passes over up to as many empty levels that are spread over fewer than ten atoms.", "run_times": ["r²SCAN and HSE06 on the channel's crystal (8 atoms): 8 s on 16 vCPUs (Intel Xeon).", "melt, quench and vibrations of the glass with PET-MAD, 6 runs (124 atoms): 5,205 to 5,623 s each on 4 vCPUs (AMD EPYC).", "r²SCAN relaxation of the glass in the DFT code, 6 runs (124 atoms): 163 to 398 s each on 16 vCPUs (Intel Xeon).", "levels of the glass in the DFT code, once with HSE06 and twice with dielectric-dependent PBE0, 6 runs (124 atoms): 211 to 761 s each on 16 vCPUs (Intel Xeon).", "melt and quench of the insulator on the channel with PET-MAD, 10 runs (296 atoms): 1,237 to 4,308 s each on 16 vCPUs (AMD EPYC).", "r²SCAN relaxation of the stack in the DFT code, 10 runs (392 atoms): 179 to 520 s each on 16 vCPUs (Intel Xeon)."]}